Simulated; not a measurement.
{"formula": "LaBiO2Cl2", "space_group": "P4mm", "property": "refractive index and optical absorption", "method": {"name": "r²SCAN by independent particles, moved to HSE06's gap, without excitons, local fields, phonons or spin–orbit coupling", "program": "dft", "known_error": "In our tests on 54 crystals with direct gaps over 1.2 eV, it missed the refractive index measured below the gap by 3% on average, while Abbe numbers were about a quarter too high, and absorption near the edge was often only half the measured."}, "notes": ["If p, d or f levels of Bi form a band edge, spin–orbit coupling mixes them, which can shrink the spread between polarisations. r²SCAN misplaces the f levels of La, so the transitions from or to them are unreliable.", "The onsets share the error of HSE06's gap. In our tests on 56 compounds of Tl, Pb or Bi, HSE06 without spin–orbit coupling missed the measured gap by 0.5 eV on average, and was usually too wide.", "The remaining notes are on the crystal's structure and ground state.", "With spin–orbit coupling a gap in r²SCAN is usually too narrow, so it needn't be nearer the real one than the gap without."], "caution": "Some of these results are doubtful; see the notes after them.", "values": {"refractive_index_at_long_wavelengths": 2.17, "electronic_permittivity": 4.69, "refractive_index_at_589_nm": 2.23, "refractive_index_at_589_nm_by_polarisation": {"across c": 2.26, "along c": 2.17}, "birefringence_at_long_wavelengths": 0.081, "birefringence_at_589_nm": 0.087, "abbe_number": 25, "onset_of_direct_absorption_at_1_per_μm_eV": 3.94, "onset_above_band_gap_eV": 0.39, "onset_of_direct_absorption_at_10_per_μm_eV": 5.01, "direct_absorption_at_589_nm_per_μm": 0, "efficiency_of_an_ideal_solar_cell_0.5_μm_thick_by_direct_absorption_percent": 0.1}, "structure": {"cell": {"a": 4.016, "c": 7.152}, "sites": [["La", "1a", 0, 0, 0], ["Bi", "1b", 0.5, 0.5, 0.3457], ["O", "2c", 0.5, 0, 0.1871], ["Cl", "1a", 0, 0, 0.5603], ["Cl", "1b", 0.5, 0.5, 0.8362]], "relaxed_in": "r²SCAN", "starting_structure": "a calculated one from the Open Quantum Materials Database"}, "ground_state": {"method": "r²SCAN", "program": "dft", "energy_above_hull_meV_per_atom": 30, "magnetic_order": "none"}, "notes_on_the_results": {"notes": ["Every transition is moved up by 0.66 eV, which makes the least direct gap 3.85 eV, as in HSE06. The band gap in HSE06 is 3.54 eV, and without phonons nothing is absorbed between the two.", "The transition across r²SCAN's least direct gap, at Z, is allowed: its Kane energy 2|p|²/m is 2.01 eV, as a mean over polarisations (0.00 across c and 6.0 along c).", "Some polarisation reaches 1 per μm at 3.86 eV, and at 4.24 eV all of them do, a spread of 0.38 eV. By axis, it is first reached at 4.24 eV across c and 3.86 eV along c.", "Up to 11 eV, the mean ε₂, smoothed by 0.1 eV, has peaks of 8.9 at 7.0 eV and 4.6 at 9.7 eV.", "Spin–orbit coupling, which is left out, narrows the least direct gap by 0.39 eV, and may move the onsets by as much. A solar cell's efficiency could be far from this one.", "The remaining notes are on the crystal's structure and ground state.", "The crystal lies 30 meV per atom above another structure of this formula, one from our own calculations in space group Imma.", "Without spin–orbit coupling, a wide gap in r²SCAN of an oxide of Bi is typically within about 10% of the measured edge of absorption."]}, "run_times": {"this_property": ["HSE06 single point with band energies (6 atoms, 72 k-points, bands at 2 k-points): 10 s on 16 vCPUs (Intel Xeon).", "r²SCAN single point with independent-particle optics (6 atoms, 150 k-points, 75-point k-mesh for the optics, 62 bands, k·p interpolation between the k-points): 35 s on 4 vCPUs (Intel Xeon).", "r²SCAN single point with independent-particle optics (6 atoms, 150 k-points, 1 k-point for the optics, 24 empty bands): 14 s on 4 vCPUs (Intel Xeon).", "Together these used 5.9 vCPU-minutes."]}}